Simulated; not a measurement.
{"formula": "ZnGaAsS", "space_group": "R3m", "property": "point defect", "of": {"defect": "Li on Zn's site"}, "method": {"name": "r²SCAN supercell at one k-point, searched from several starting structures in PBEsol, corrected for its size, and set against HSE06's band edges", "program": "VASP 6.6.1, with our DFT code for the band edges and the permittivity, and pydefect 0.10.1 for the correction", "known_error": "Twenty-four acceptors' levels were 0.26 eV from measured ones on average, and mostly too deep; formation energies were 0.5 eV off for Schottky and Frenkel pairs, nearly all in halides, and a like calculation of neutral oxygen vacancies was 0.8 eV off."}, "notes": ["Charges from +1 to −1 were calculated, in a supercell of 48 atoms whose images lie 10.4 Å apart. There, at one mean-value k-point, away from Γ, VASP relaxed ten defect structures with PBEsol, and then, with r²SCAN, the best at each charge that the defect held. A relaxation stops, often at its first step in the second functional, once it is predicted to gain under 4 meV more in the first or 8 meV in the second, and that gain is counted. One that runs out of steps may have up to 50 meV left. The size correction (after Kumagai and Oba) uses a static permittivity of 10.7 to 11.1 by axis.", "Only the nearest neighbours are listed, so longer bonds may be left out.", "The remaining notes are on the crystal's structure and ground state.", "The gap in r²SCAN is typically 20 to 30% too narrow, by our tests."], "caution": "Some of these results are doubtful; see the notes after them.", "structure": {"cell": {"a": 3.922, "c": 19.163}, "sites": [["Zn", "3a", 0, 0, 0], ["Ga", "3a", 0, 0, 0.4974], ["As", "3a", 0, 0, 0.8732], ["S", "3a", 0, 0, 0.3748]], "relaxed_in": "r²SCAN", "starting_structure": "a calculated one, made by putting other elements into a structure from the Materials Project or the Crystallography Open Database and relaxing it with the learned potential PET-OMat"}, "values": {"host_band_gap_eV": 1.92, "stable_charges": [0, -1], "transition_levels": [{"charges": "0/-1", "above_valence_band_eV": 0.04, "below_conduction_band_eV": 1.87, "kind": "shallow acceptor"}], "formation_energy_with_fermi_level_at_valence_band_top_eV": {"0": 0.75, "-1": 0.79}, "formation_energy_with_fermi_level_in_mid_gap_eV": -0.17, "growth_for_these_energies": {"favours_the_defect": "most", "chemical_potentials_from_elements_at_0_K_eV": {"Li": -1.73, "Zn": -0.9}, "in_equilibrium_with": ["the phases into which the crystal would decompose, in its place", "elemental As", "solid GaAs from the Materials Project", "solid ZnS from the Materials Project", "solid Li₂S from the Materials Project", "solid LiGaS₂ from the Materials Project"]}}, "ground_state": {"method": "r²SCAN", "program": "our DFT code", "energy_above_hull_meV_per_atom": 40, "magnetic_order": "none"}, "notes_on_the_results": {"notes": ["Aligned by the mean electrostatic potential, HSE06's valence-band top lies 0.21 eV below r²SCAN's, and its conduction-band bottom 0.23 eV above r²SCAN's, whose gap is 1.48 eV with the supercell's settings. Unless it is said below, a deep level stays put while those edges move, so its depth changes by that edge's shift.", "The level (0/−1) is shallow: no deeper state of its hole was found by a search that began in PBEsol, and a hydrogen-like model with a calculated band mass of 0.39 free-electron masses binds it by roughly 0.045 eV.", "At a charge of −1, it has 3 S at 2.41 to 2.45 Å and 1 As at 2.52 Å, where Zn had 3 S at 2.40 Å and 1 As at 2.43 Å.", "These energies put the crystal 40 meV per atom above its competing phases of other formulas, so it is taken as level with them, which narrows the chemical potentials' range or fixes them.", "With the Fermi level at the valence-band top, the formation energy is 3.05 eV at a charge of +1. By these runs that charge is never stable, and in a larger cell the defect may not keep it.", "With the Fermi level less than 1.12 eV below the conduction-band bottom its energy is below zero, so it would form until it had pushed the Fermi level back."]}, "run_times": {"this_property": ["Our DFT code, r²SCAN single point (4 atoms, 108 k-points): 7 s on 4 vCPUs (Intel Xeon).", "Our DFT code, HSE06 single point with band energies (4 atoms, 196 k-points, bands at 1 k-point): 32 s on 16 vCPUs (AMD EPYC).", "Our DFT code, r²SCAN single point with band energies (4 atoms, 256 k-points, bands at 4 k-points): 6 s on 4 vCPUs (AMD EPYC).", "Our DFT code, r²SCAN DFPT Γ-point phonons, permittivity and Born charges with their ground state (4 atoms, 256 k-points, 864-point k-mesh for the density and further k-points of its own for the field's response): 91 s on 4 vCPUs (AMD EPYC).", "pydefect, finite-size charge corrections, 9 runs: 2 to 3 s each on 4 vCPUs (AMD EPYC), summing to 22 s.", "Its runs, timed or not, include those on the perfect crystal, and any on an element, but not those behind its hull of competing phases."]}}